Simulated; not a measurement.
{"formula": "BiMnSe2Cl", "space_group": "C2/m", "property": "Bader charges", "method": {"name": "r²SCAN+rVV10, with Bader's analysis of the density", "program": "our DFT code", "known_error": "In our tests on over 100 crystals, our DFT code's and VASP's mean charges of an element differed by 0.01 e in the median, and by about 0.3 e at most, in perchlorates, where our DFT code's match a calculation with all the electrons."}, "notes": ["Sites are numbered by element in the order of the structure's list, and are given only where an element's atoms differ by 0.05 e or more.", "A Bader charge is not an oxidation state: in a salt it's usually smaller, and in an alloy it also counts how the atoms share the space.", "Our own script averages the atoms' charges, and gives any maximum of the density on a bond between two like atoms of a non-metal or metalloid to those atoms.", "The values leave out spin–orbit coupling.", "The remaining notes are on the crystal's structure and ground state.", "Without spin–orbit coupling, the gap in r²SCAN+rVV10 of a compound of Pb, Bi or Po can be far wider than the real one, as it is in PbTe and Bi₂Te₃.", "With spin–orbit coupling a gap in r²SCAN+rVV10 is usually too narrow, so it needn't be nearer the real one than the gap without.", "r²SCAN+rVV10 can choose the wrong magnetic order, or give one to a crystal that really has none."], "caution": "The crystal's structure or ground state is in some doubt; see the notes after the results.", "structure": {"cell": {"a": 12.859, "b": 3.967, "c": 9.713, "beta": 92.49}, "sites": [["Bi", "4i", 0.2756, 0, 0.2943], ["Mn", "2a", 0, 0, 0], ["Mn", "2c", 0, 0, 0.5], ["Se", "4i", 0.0762, 0, 0.7532], ["Se", "4i", 0.365, 0, 0.5549], ["Cl", "4i", 0.3762, 0, 0.9312]], "relaxed_in": "r²SCAN+rVV10", "starting_structure": "a calculated one, made by putting other elements into a structure from the Materials Project or the Crystallography Open Database and relaxing it with the learned potential PET-OMat"}, "values": {"mean_charges_e": {"Bi": 1.19, "Mn": 1.27, "Se": -0.85, "Cl": -0.75}, "charges_of_unlike_sites_e": {"Mn1": 1.35, "Mn2": 1.18}, "mean_basin_volumes_Å3": {"Bi": 24.6, "Mn": 12.2, "Se": 28.6, "Cl": 29.7}}, "ground_state": {"method": "r²SCAN+rVV10", "program": "our DFT code", "energy_above_hull_meV_per_atom": 15, "magnetic_order": "antiferromagnetic"}, "notes_on_the_results": {"notes": ["The remaining notes are on the crystal's structure and ground state.", "The ground state's band edges weren't searched for again with spin–orbit coupling, so its gap with that may be too wide."]}, "run_times": {"this_property": ["Our DFT code, r²SCAN+rVV10 single point with Bader charges (20 atoms, 96 k-points, spin-polarised): 2.4 min on 16 vCPUs (Intel Xeon)."]}}